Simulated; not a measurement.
{"formula": "La2Ir2In", "space_group": "C2/c", "property": "Mössbauer parameters", "of": {"nucleus": "193Ir"}, "method": {"name": "r²SCAN", "program": "dft", "known_error": "These runs use's own PAW data, which differ from the ground state's."}, "notes": ["Spin–orbit coupling is left out, which can move the gradients at and beside Ir and In. In our tests it moved some heavy elements' by next to nothing, and Bi's in Bi₂Se₃ by over half."], "structure": {"cell": {"a": 10.3, "b": 5.786, "c": 8.265, "beta": 104.47}, "sites": [["La", "8f", 0.1439, 0.1671, 0.1471], ["Ir", "8f", 0.1421, 0.3598, 0.4999], ["In", "4e", 0, 0.6548, 0.25]], "relaxed_in": "r²SCAN", "starting_structure": "a calculated one from the Alexandria database"}, "values": {"sites": {"Ir": {"isomer_shift_mm_per_s": 1.53, "quadrupole_splitting_mm_per_s": 4.64, "Vzz_1e21_V_per_m2": 28.0, "asymmetry": 0.69, "Vzz_axis": "at 88° to its shortest bond (to Ir)"}}}, "ground_state": {"method": "r²SCAN", "program": "dft", "energy_above_hull_meV_per_atom": 0, "magnetic_order": "none"}, "notes_on_the_results": {"notes": ["The parameters are for atoms at rest. Velocities are for the γ ray of 73 keV. The splitting has the sign of eQVzz, for the ground level's tabulated quadrupole moment Q of +751 mb (Stone, IAEA, INDC(NDS)-0833, 2021).", "By Löwdin's projections in the DFT code, Ir's d orbitals hold 8.09 electrons, and dxy + dx²−y² − (dxz + dyz)/2 − dz² is −0.18, with z along the axis of Vzz. These counts move charge from anions to cations, so they compare only between sites with like neighbours, and to about 0.03 electron. A positive imbalance makes Vzz more positive, but uneven p orbitals, which aren't counted, often outweigh it.", "The isomer shift is against Ir metal, from the density at the nucleus by a straight line that is fitted to the measured shifts of 7 sites. So few sites make the known error itself unsure, and five of them are complex ions, which we calculated in salts of our own choice."]}, "run_times": {"this_property": ["r²SCAN single point with electric field gradients (10 atoms, 1,600 k-points): 31 s on 16 vCPUs (AMD EPYC).", "r²SCAN single point with electric field gradients on a coarser k-mesh as a check (10 atoms, 810 k-points): 3.0 min on 4 vCPUs (Intel Xeon).", "r²SCAN single point (10 atoms, 405 k-points): 18 s on 16 vCPUs (AMD EPYC).", "Together these used 25 vCPU-minutes."]}}